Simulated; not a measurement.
{"film": "amorphous In–Ga–Zn oxide (In:Ga:Zn = 5:1:3)", "defect": "one added H", "series": "Added H atoms in amorphous In–Ga–Zn oxide (In:Ga:Zn = 5:1:3), from site to site", "method": "Plane-wave PAW DFT in our DFT code, at the one k-point (¼, ¼, ¼) and at the film's own fixed lattice. r²SCAN found the structures, with the middle of a smooth cutoff at 330 eV in the searches and then at 540 eV. HSE06, DD-PBE0 and HISS are single points at those structures, at 510 eV. DD-PBE0 has 1/ε∞ = 0.255 of exact exchange, by the film's calculated ε∞, and HISS is a double range-separated hybrid. An even number of electrons was relaxed without spin, and then tested for a lower magnetic state in r²SCAN, but in the hybrids only at saddles with a narrow gap. \"HSE06, relaxed\" is no single point, but has each structure converged again in HSE06. At each charge DFT relaxed starting structures about the site, and for a full shell that stayed there a learned potential proposed more. The lowest form at the site was taken, which needn't be the lowest in the cell. Where hops were searched, it then settled, step by step, into any lower minimum that it reaches with its electrons kept, either over less than 0.2 eV or, if that minimum is no hop away, by a way no higher than its lowest hop. Values are for the settled form unless they say otherwise. H was searched throughout one sphere, of radius 3.5 Å about an O, so its forms lie at different places. At +1 it's a hydroxyl. At −1 it was searched as H⁻ on metal, and separately as a hydroxyl beside two electrons that metals trap within 4.2 Å of the H, and a level takes the lower of those in each method unless it says otherwise. That second search mostly began by drawing two metals together as the O between them made way. It had no learned potential, hops or settling, so how fast its form arises is unknown, and charge 0 wasn't started from it. A hop moves an O or H by over 1.5 Å to another site, or changes what an H is bonded to. It keeps any trapped electrons at every minimum and saddle on its way, and in r²SCAN has a barrier back of at least 0.15 eV. Its barrier is r²SCAN's highest saddle over the start, with no zero-point energy or correction for images. Where it has several, those within 0.1 eV of that one were tested too, and some lower ones, as where its prefactor is large. Its rate adds the waiting time over any of them that lengthens the wait by a quarter or more in some method. An untested one may still be the slowest. A rate is along that one way, and counts no time in any minimum but the start. A hop's end may fall further. A single hop may be undone, so these aren't the activation energies of diffusion. Climbing-image nudged elastic bands (NEBs) ran towards the likeliest neighbouring minima. A saddle was sought at each hump, and any that converged was relaxed down both sides, until saddles, or NEBs with no hump, joined the two ends, or a few rounds had run. The lowest hops found are given, with each sort of end in turn. Rates are from harmonic transition-state theory with quantum modes and no thermal expansion, times Skodje and Truhlar's tunnelling factor for a parabolic barrier. A prefactor is one saddle's rate divided by exp(−barrier/kT), so it includes the zero-point energy, which the barrier leaves out. Every method's rate has r²SCAN's prefactor, in which any other mode within 15 cm⁻¹ of zero counts as 15. The modes are the whole cell's, at the lower cutoff. Structures and charges are r²SCAN's. In, Ga and Zn count as bonded to O within 2.65, 2.35 and 2.5 Å, and to H within 2.45, 2.2 and 2.25. A bond to O is broken or made if it passes that by 0.15 Å on both sides. Coordinates are in Å from the O, the vacant site, the H or the middle of two H.", "film's_making": "The film is modelled by 6 cubic, periodic and stoichiometric cells of 168 atoms, with no surface and no hydrogen of their own. A learned potential cooled each from a melt, at 10 K/ps from 1,900 to 700 K, at no pressure. 2 more of this film's cells were dropped for beginning to crystallise. r²SCAN relaxed the cells to zero pressure, though a cube keeps a shear stress of about 1 GPa, and aged them: it put a vacancy (neutral, and +2) or a proton at each O, or a hydride beside each metal atom, relaxed, undid that and relaxed again, and kept any form that was over 0.04 eV lower with no O–O or metal–metal bond. A wider search can still find lower ones. A sputtered or ALD film isn't made so, and its structure may differ.", "known_errors": "At 34 sites r²SCAN's search was repeated with twice the effort and another seed. Of their 50 lowest barriers, 37 stayed within 0.05 eV. The rest moved by a median of 24%, and three several-fold, mostly as the defect began in another form. At the full cutoff and with opposite finite differences, 12 hops' r²SCAN prefactors moved by 0.08 of a decade (root mean square; 20%), but the harmonic approximation itself wasn't tested. Converged again in cells eight times as large, in r²SCAN at the lower cutoff, 61 barriers moved by 0.10 eV (root mean square; 12% of their mean), and most where the defect rearranges the film widely. Nine more had saddles whose filled level lay over r²SCAN's conduction edge or within 0.3 eV of it, and at least four of those ionised. Even with their electrons kept at the defect, the nine fell by 25% on average (17% in HSE06 at those structures), and two by over 75%. At the same structures, 31 r²SCAN barriers differed in VASP by 0.05 eV (root mean square; 6%). Against the RPA at the same structures, 36 barriers of defects with H were on average 12% lower in r²SCAN, and 7 to 8% in HSE06 and DD-PBE0, while HISS's scattered by 12%. For 24 of bare vacancies, the root mean square difference was 5% in HSE06 and DD-PBE0, 10% in r²SCAN and 14% in HISS. ", "lab_check": "We found no measurement of single hops in a film, or of H⁻'s, so only H⁺'s long-range diffusion was tested. For H⁺ in crystalline In₂O₃, HSE06's diffusivity at 450 °C was 6 times the measured one, within our bar of 30 times, but its activation energy was 44% (0.21 eV) too high, which misses our bar of 25%. In amorphous InGaZnO₄, HSE06's diffusivity (a geometric mean of eight cells) was off from four measured ones by a factor of 12 (from the logarithms' root mean square), within the bar of 30, being about 12 times too low at 100 °C and 19 times too high at 400. Its activation energy was 54% (0.44 eV) over the slope through those four, which misses the bar of 25%, and the other methods' were 46 to 68% over. The search was widened after the first comparison, in which HSE06 had a factor of 14 and 61%. The four are from one study, by way of a later paper's figure, of films rich in H whose ratio we took to be 1:1:1, and don't lie on one line: deuterium's slope up to 200 °C is 0.89 eV, and H's from 300 °C is 1.29. In crystalline ZnO, where we set no bar as measured slopes disagree, HSE06's diffusivity at 300 °C was about 85 times two measured ones, which traps may lower. Models of films' anneals and transistors' drift that were built on like calculations have missed their tests against measurements.", "cell": {"atoms": "In40 Ga8 Zn24 O96", "side_Å": 12.89, "film's_density_g/cm³": 6.31}, "site": "cell 1, site 163, an O that was chosen at random, apart from its cell's others", "charges": [{"charge": "+1", "start": {"hydrogen_is": "a hydroxyl", "hydrogen": [{"nearest_O_Å": 0.996, "next_O_Å": 1.71, "between_those_O_Å": 2.69, "nearest_O's_metals": "Zn at 2.03 Å (4 O), Zn at 2.08 Å (4 O), In at 2.28 Å (6 O)", "Bader_charge_e": 0.61}]}, "search": "18 relaxations at neighbouring places, 32 NEBs and 33 saddles", "hops": [{"hop": "the proton moves to another O", "saddles_on_the_way": 1, "H_moves_Å": [1.89], "film's_change": {"furthest_move": "O by 0.48 Å", "bonds_broken": "1 In–O", "bonds_made": "2 In–O"}, "saddle": {"its_unstable_mode_moves_most": "H", "hydrogen": [{"nearest_O_Å": 1.154, "next_O_Å": 1.31, "between_those_O_Å": 2.44, "nearest_O's_metals": "Ga at 1.86 Å (4 O), In at 2.22 Å (6 O), In at 2.29 Å (6 O)", "Bader_charge_e": 0.63}], "atoms_within_3.5_Å_of_the_moving_H_xyz": "H 0.00 0.00 0.00; O -0.36 0.38 1.03; O 0.70 -0.47 -1.00; Zn 1.80 1.24 -0.67; In 1.34 -0.86 1.94; O -2.13 0.75 -1.55; In -2.05 -0.96 1.55; In -0.33 0.36 -2.72; Ga -0.57 2.04 1.84; O -0.29 -2.24 1.71; O 0.48 2.21 -1.90; O 2.76 0.62 1.15; Zn -1.35 2.54 -1.19; O -2.33 -2.05 -0.26; In 1.88 -2.23 -1.35; Zn -0.73 -3.23 0.00; O 2.42 -2.27 0.61; O -0.93 3.30 0.51", "imaginary_wavenumber_cm⁻¹": 734}, "end": {"hydrogen_is": "a hydroxyl", "hydrogen": [{"nearest_O_Å": 0.974, "next_O_Å": 2.0, "between_those_O_Å": 2.77, "nearest_O's_metals": "Zn at 2.14 Å (5 O), In at 2.21 Å (6 O), In at 2.22 Å (6 O)", "Bader_charge_e": 0.59}]}, "end_over_the_start_eV": {"r²SCAN": 0.21, "HSE06": 0.3, "DD-PBE0": 0.3, "HISS": 0.41, "HSE06, relaxed": 0.25}, "barrier_eV": {"r²SCAN": 0.57, "HSE06": 0.66, "DD-PBE0": 0.67, "HISS": 0.82, "HSE06, relaxed": 0.66}, "barrier's_range_across_methods": {"eV": 0.25, "percent_of_their_mean": 36}, "repeats": [{"method": "Exact exchange with RPA correlation in our DFT code, on r²SCAN's orbitals, with a screening cutoff of 200 eV and at the same k-point and structures. The program warns of so coarse a mesh, but in one InGaZnO₄ cell a 2×2×2 one moved a level and two barriers by under 0.01 eV (about 1% of a barrier).", "barrier_eV": 0.67}], "zero-point_change_eV": -0.18, "rates": {"100 °C": {"prefactor_THz": 12000.0, "log10_of_the_rate_per_second": {"r²SCAN": 8.4, "HSE06": 7.2, "DD-PBE0": 7.0, "HISS": 5.0, "HSE06, relaxed": 7.1}, "range_in_decades": 3.3, "H's_rate_over_D's": 4.1}, "250 °C": {"prefactor_THz": 3100.0, "log10_of_the_rate_per_second": {"r²SCAN": 10.0, "HSE06": 9.1, "DD-PBE0": 9.0, "HISS": 7.6, "HSE06, relaxed": 9.1}, "range_in_decades": 2.4, "H's_rate_over_D's": 2.7}, "400 °C": {"prefactor_THz": 1600.0, "log10_of_the_rate_per_second": {"r²SCAN": 10.9, "HSE06": 10.3, "DD-PBE0": 10.2, "HISS": 9.1, "HSE06, relaxed": 10.2}, "range_in_decades": 1.8, "H's_rate_over_D's": 2.2}}, "notes": ["Its prefactor is unusually large, as the modes are much softer at the saddle. The harmonic rate may be too high."]}, {"hop": "the proton moves to another O", "saddles_on_the_way": 2, "at_the_highest": "H turns on its O", "H_moves_Å": [3.04], "film's_change": {"furthest_move": "O by 0.67 Å", "move_over_0.5_Å": "1 O", "bonds_broken": "1 In–O"}, "saddle": {"its_unstable_mode_moves_most": "H", "hydrogen": [{"nearest_O_Å": 0.96, "next_O_Å": 2.54, "between_those_O_Å": 3.48, "nearest_O's_metals": "Zn at 1.97 Å (4 O), Zn at 2.03 Å (5 O)", "Bader_charge_e": 0.5}], "atoms_within_3.5_Å_of_the_moving_H_xyz": "H 0.00 0.00 0.00; O -0.35 0.85 0.29; In 2.17 -0.15 -0.99; In -0.98 -2.25 -0.42; Zn -2.06 0.48 1.32; O 0.92 -1.94 -1.36; Zn 0.96 2.26 0.68; O 0.68 0.77 -2.34; O -2.61 -0.90 -0.04; O -0.17 -2.41 1.53; Zn -0.52 2.25 -1.81; O 2.67 1.73 -0.06; O 3.09 -1.00 0.65; O 1.83 0.08 2.92; O -1.57 -0.08 3.10; Zn -3.18 0.82 -1.19", "imaginary_wavenumber_cm⁻¹": 420}, "end": {"hydrogen_is": "a hydroxyl", "hydrogen": [{"nearest_O_Å": 1.03, "next_O_Å": 1.54, "between_those_O_Å": 2.56, "nearest_O's_metals": "Zn at 2.01 Å (4 O), In at 2.29 Å (6 O), In at 2.44 Å (6 O)", "Bader_charge_e": 0.6}]}, "end_over_the_start_eV": {"r²SCAN": 0.73, "HSE06": 0.83, "DD-PBE0": 0.83, "HISS": 0.99, "HSE06, relaxed": 0.83}, "barrier_eV": {"r²SCAN": 0.93, "HSE06": 1.02, "DD-PBE0": 1.03, "HISS": 1.16, "HSE06, relaxed": 1.01}, "barrier's_range_across_methods": {"eV": 0.23, "percent_of_their_mean": 22}, "zero-point_change_eV": -0.07, "rates": {"100 °C": {"prefactor_THz": 380.0, "log10_of_the_rate_per_second": {"r²SCAN": 2.0, "HSE06": 0.8, "DD-PBE0": 0.7, "HISS": -1.1, "HSE06, relaxed": 1.0}, "range_in_decades": 3.1, "H's_rate_over_D's": 1.5}, "250 °C": {"prefactor_THz": 320.0, "log10_of_the_rate_per_second": {"r²SCAN": 5.5, "HSE06": 4.7, "DD-PBE0": 4.6, "HISS": 3.3, "HSE06, relaxed": 4.8}, "range_in_decades": 2.2, "H's_rate_over_D's": 1.3}, "400 °C": {"prefactor_THz": 310.0, "log10_of_the_rate_per_second": {"r²SCAN": 7.5, "HSE06": 6.9, "DD-PBE0": 6.8, "HISS": 5.8, "HSE06, relaxed": 6.9}, "range_in_decades": 1.7, "H's_rate_over_D's": 1.3}}}, {"hop": "the proton moves to another O", "saddles_on_the_way": 1, "H_moves_Å": [1.8], "film's_change": {"furthest_move": "O by 0.72 Å", "move_over_0.5_Å": "2 O", "bonds_broken": "1 In–O and 1 Zn–O", "bonds_made": "2 In–O and 1 Zn–O"}, "saddle": {"its_unstable_mode_moves_most": "H", "hydrogen": [{"nearest_O_Å": 1.126, "next_O_Å": 1.36, "between_those_O_Å": 2.45, "nearest_O's_metals": "Zn at 2.05 Å (4 O), In at 2.18 Å (5 O), In at 2.20 Å (6 O)", "Bader_charge_e": 0.61}], "atoms_within_3.5_Å_of_the_moving_H_xyz": "H 0.00 0.00 0.00; O -0.24 -1.05 0.33; O -0.17 1.20 -0.63; In -1.29 -1.05 -1.57; In -0.12 -0.25 2.38; Zn -2.01 1.49 0.16; O 1.49 1.08 1.92; In 1.61 0.87 -1.96; O 2.72 -0.02 -0.42; O 0.62 -1.05 -2.53; Zn 1.16 -2.50 0.70; O -1.91 0.91 2.02; Zn 0.57 3.02 -0.31; O -2.93 0.21 -1.11; O 1.55 -1.63 2.45", "imaginary_wavenumber_cm⁻¹": 450}, "end": {"hydrogen_is": "a hydroxyl", "hydrogen": [{"nearest_O_Å": 0.999, "next_O_Å": 1.82, "between_those_O_Å": 2.8, "nearest_O's_metals": "Zn at 2.06 Å (4 O), In at 2.18 Å (6 O), In at 2.22 Å (6 O)", "Bader_charge_e": 0.62}]}, "end_over_the_start_eV": {"r²SCAN": 0.81, "HSE06": 0.85, "DD-PBE0": 0.85, "HISS": 0.93, "HSE06, relaxed": 0.85}, "barrier_eV": {"r²SCAN": 0.97, "HSE06": 1.02, "DD-PBE0": 1.03, "HISS": 1.14, "HSE06, relaxed": 1.02}, "barrier's_range_across_methods": {"eV": 0.17, "percent_of_their_mean": 17}, "zero-point_change_eV": -0.14, "rates": {"100 °C": {"prefactor_THz": 980.0, "log10_of_the_rate_per_second": {"r²SCAN": 2.0, "HSE06": 1.2, "DD-PBE0": 1.1, "HISS": -0.4, "HSE06, relaxed": 1.2}, "range_in_decades": 2.4, "H's_rate_over_D's": 2.6}, "250 °C": {"prefactor_THz": 370.0, "log10_of_the_rate_per_second": {"r²SCAN": 5.3, "HSE06": 4.7, "DD-PBE0": 4.7, "HISS": 3.6, "HSE06, relaxed": 4.7}, "range_in_decades": 1.7, "H's_rate_over_D's": 2.0}, "400 °C": {"prefactor_THz": 220.0, "log10_of_the_rate_per_second": {"r²SCAN": 7.1, "HSE06": 6.7, "DD-PBE0": 6.7, "HISS": 5.8, "HSE06, relaxed": 6.7}, "range_in_decades": 1.3, "H's_rate_over_D's": 1.7}}}]}, {"charge": "−1", "start": {"hydrogen_is": "H on metal", "hydrogen": [{"nearest_O_Å": 2.437, "its_metals": "In at 1.88 Å (5 O), In at 2.06 Å (6 O)", "Bader_charge_e": -0.46}]}, "search": "40 relaxations at neighbouring places, 12 NEBs and 18 saddles", "ionising": "It can give electrons to the conduction band, as it becomes a hydroxyl. In r²SCAN the lowest such way found has its top 1.01 eV over the start. That is only an upper bound, and has no rate, since the band lies well over its true edge at this k-point.", "hops": "None with a converged saddle and its electrons trapped all the way was found within about 2.5 eV, which doesn't show that there is none."}], "note_on_the_runs": "A run of rough relaxations has up to four, with the time of all and the steps of the longest.", "run_times": ["rough r²SCAN relaxations of a search, in our DFT code, 16 runs (169 atoms): 119 to 658 s each on 8 vCPUs (AMD EPYC, Intel Xeon).", "rough r²SCAN bands, with their saddles and descents, in our DFT code, 44 runs (169 atoms): 114 to 2,990 s each on 8 vCPUs (AMD EPYC).", "r²SCAN saddle search and single point, in our DFT code, 4 runs (169 atoms): 306 to 757 s each on 8 vCPUs (AMD EPYC).", "single points in HSE06, DD-PBE0, HISS, with the search for lower states, in our DFT code, 6 runs (169 atoms): 38 to 55 s each on one H200.", "HSE06 saddle search and single point, in our DFT code, 3 runs (169 atoms): 35 to 39 s each on one H200.", "r²SCAN relaxation and single point, in our DFT code, 3 runs (169 atoms): 262 to 301 s each on 8 vCPUs (AMD EPYC).", "HSE06 relaxation and single point, in our DFT code, 3 runs (169 atoms): 22 to 32 s each on one H200.", "the whole cell's rough r²SCAN force constants, by finite differences, in our DFT code, 4 runs (169 atoms): 182 to 206 s each on one H200.", "single point with r²SCAN, then the RPA, in our DFT code, 2 runs (169 atoms): 88 to 90 s each on one H200.", "the whole cell's rough r²SCAN force constants, by finite differences, in our DFT code (169 atoms): 205 s on one H100.", "single points in r²SCAN, HSE06, DD-PBE0, HISS, with the search for lower states, in our DFT code, 2 runs (169 atoms): 41 to 51 s each on one H100."]}